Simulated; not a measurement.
{"material": "amorphous Al₅₀Si₅₀ oxynitride with 6% N", "nominal_atomic_percent": {"Al": 18.53, "N": 3.78, "O": 59.17, "Si": 18.53}, "how_its_cells_were_made": "The learned potential PET-MAD-S 1.6 cooled 6 melts of about 99 atoms (starting temperature 3800 to 4100 K) at 84 to 90 K/ps, with its pressure corrected to DFT's, to 45% of their starting temperature, and then to 300 K in a few ps. VASP, in r²SCAN+rVV10 without spin, then relaxed each glass's atoms and volume at 0 K. Springs kept the hot anions from pairing. So fast a quench leaves more disorder than a real glass has, and the composition may really crystallise or unmix.", "cell": "Number 3 of 6. One cell's values scatter about the glass's.", "atoms_in_the_cell": {"Al": 19, "N": 3, "O": 60, "Si": 18}, "structure": {"method": "A learned potential's quench, last relaxed in r²SCAN+rVV10 by our DFT code.", "cubic_cell_side_angstrom": 10.553, "positions_angstrom": {"Al": [[3.06, 4.65, 9.08], [9.44, 8.08, 10.48], [8.93, 1.71, 6.59], [2.61, 0.19, 2.12], [2.65, 7.54, 2.79], [9.91, 4.77, 6.94], [7.41, 7.12, 1.44], [1.99, 9.1, 7.25], [7.51, 6.21, 8.8], [6.78, 10.23, 5.4], [6.91, 2.34, 4.08], [4.21, 6.66, 7.63], [8.39, 0.5, 9.22], [8.4, 7.32, 5.7], [5.58, 1.68, 1.84], [1.8, 7.25, 9.16], [3.54, 3.2, 6.92], [3.21, 3.11, 1.17], [6.74, 8.59, 7.82]], "N": [[4.88, 1.93, 7.22], [7.25, 1.48, 5.66], [8.23, 9.14, 5.62]], "O": [[4.54, 10.55, 9.1], [9.2, 0.19, 7.55], [5.79, 9.86, 6.91], [5.83, 7.16, 8.31], [4.55, 7.18, 6.02], [5.68, 9.92, 4.11], [3.76, 1.49, 1.65], [0.44, 9.04, 6.45], [4.87, 4.9, 4.46], [9.13, 8.06, 1.68], [10.06, 0.73, 5.34], [1.52, 10.44, 0.8], [9.92, 7.23, 4.27], [9.78, 3.13, 6.64], [6.75, 6.4, 4.95], [10.45, 3.57, 9.34], [3.65, 9.31, 2.51], [6.4, 8.33, 2.16], [9.85, 9.71, 3.5], [8.57, 1.23, 0.24], [10.41, 4.9, 3.33], [4.09, 4.07, 10.4], [7.9, 7.22, 10.26], [4.96, 8.48, 10.53], [7.31, 1.5, 2.59], [9.27, 5.45, 8.52], [3.23, 3.96, 2.65], [2.37, 3.06, 8.34], [0.79, 1.06, 9.08], [7.03, 9.74, 9.26], [3.13, 3.15, 5.26], [6.67, 4.74, 9.42], [3.14, 6.93, 1.25], [5.2, 2.44, 3.63], [1.69, 9.13, 9.07], [5.87, 0.24, 0.87], [5.99, 3.22, 1.09], [2.02, 6.44, 4.01], [9.9, 1.56, 2.7], [2.55, 7.46, 7.54], [0.13, 7.14, 9.74], [3.14, 10.33, 6.87], [3.63, 6.5, 9.46], [8.64, 5.54, 5.95], [5.62, 6.02, 0.79], [1.49, 5.42, 9.2], [1.78, 2.84, 0.3], [4.54, 7.39, 3.53], [7.62, 3.89, 4.14], [7.59, 1.9, 8.16], [1.08, 8.2, 2.38], [9.81, 9.72, 9.93], [0.6, 5.5, 5.97], [6.61, 3.97, 6.57], [8.79, 3.45, 1.59], [10.17, 5.35, 0.75], [1.63, 0.55, 3.54], [3.93, 4.85, 7.55], [8.05, 5.79, 2.3], [8.08, 7.47, 7.51]], "Si": [[5.17, 8.88, 3.01], [0.56, 5.92, 4.42], [7.31, 4.83, 5.36], [9.35, 4.86, 2.07], [5.73, 4.45, 0.12], [10.16, 8.26, 2.93], [4.0, 3.57, 3.99], [4.39, 7.02, 0.29], [8.67, 1.88, 1.69], [0.05, 0.56, 3.73], [5.07, 6.45, 4.75], [0.84, 10.24, 9.95], [9.65, 9.86, 6.21], [1.17, 2.6, 9.4], [6.5, 2.36, 7.02], [4.52, 0.29, 7.49], [10.45, 5.24, 9.71], [5.59, 9.92, 10.16]]}}, "density": {"method": "The volume that VASP's r²SCAN+rVV10 gave after the learned potential's quench.", "known_error": "It was 4% from the measured density (root mean square) in 45 oxide glasses and dense films.", "g_per_cm3": 2.85}, "thermal_conductivity": {"method": "Calculated by the harmonic theory of Allen and Feldman, in r²SCAN+rVV10 without spin, by our plane-wave PAW DFT code. That relaxed the cell's atoms again at its volume, to 0.003 eV/Å, and found its force constants by perturbation theory, at 500 eV and Γ. They were interpolated to 4×4×4 wavevectors, with the long-ranged forces of the Born charges. A mode's diffusivity sums its couplings to the others by the heat flux, and we gave that sum's delta function a Gaussian's standard deviation of 1.5 meV, which is four spacings of the lower half of the modes. The modes have Bose–Einstein statistics, and the structure is frozen at every temperature. Anharmonicity, the long free paths of sound waves, any electrons' heat and a film's interfaces are left out.", "known_error": "It usually reads low, and it failed its check on films. For about 55 bulk oxide glasses at room temperature, it gave a median 0.8 of the measured value, and 0.65 to 1.1 for eight in ten. About a quarter of those were measured as diffusivities, which we multiplied by our own heat capacities. For 19 oxide and nitride films the median was 0.8 too, but that range was 0.5 to 1.6, and it predicted the changes between one laboratory's films no better than assuming none. In–Zn and In–Ga–Zn oxides read 0.45 to 0.75, and no oxide of Hf or Zr could be checked. Other temperatures are nearly unchecked, and the cold values can be much lower still, as Si₃N₄'s was at 100 K.", "at_300_k_w_per_m_k": 1.15, "along_x_y_and_z_at_300_k_w_per_m_k": [1.04, 1.27, 1.14], "by_temperature_w_per_m_k": {"100 K": 0.494, "150 K": 0.739, "200 K": 0.919, "250 K": 1.05, "300 K": 1.15, "400 K": 1.28, "500 K": 1.37, "600 K": 1.42}}, "dielectric_response": {"method": "Perturbation theory in r²SCAN+rVV10 by our DFT code, on a shifted 2×2×2 mesh, with the ions' part from the harmonic modes at Γ. One soft mode can dominate that part in a cell.", "known_error": "These weren't themselves checked against measurements. In 356 oxide cells both constants were a median 2% above those of a method in VASP, whose static constant erred by about 25% against measured oxides. That one was 1.6 to 1.8 times too high for five of nine films with much La or Zr, and only 0.4 to 0.6 of the four highest measured constants, those of Nb₂O₅, SrTa₂O₆, LaLuO₃ and a bismuth borate.", "electronic_dielectric_constant": 2.64, "static_dielectric_constant": 6.69, "mean_born_charges_e": {"Al": 2.79, "N": -2.05, "O": -1.75, "Si": 3.23}}, "run_times": ["r²SCAN+rVV10 relaxation, perturbation theory with a field and Allen–Feldman sums in our DFT code (100 atoms): 314 s on 16 vCPUs (AMD EPYC)."]}